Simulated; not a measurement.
{"formula": "La3FeO6", "space_group": "Cmc2_1", "property": "refractive index and optical absorption", "method": {"name": "r²SCAN+U by independent particles, moved to HSE06's gap, without excitons, local fields, phonons or spin–orbit coupling", "program": "dft", "known_error": "We have no test on magnets, and in our tests on 54 other crystals with direct gaps over 1.2 eV, it missed the refractive index measured below the gap by 3% on average."}, "notes": ["In a magnet one shift for all transitions is crude, and those within an ion's own shell, which colour many such crystals, are missing. r²SCAN+U misplaces the f levels of La, so the transitions from or to them are unreliable.", "The onsets share the error of HSE06's gap. In our tests on 44 magnetic insulators of 3d metals, HSE06 missed the measured gap, mostly an edge of absorption, by 0.7 eV on average, and was usually too wide.", "The remaining notes are on the crystal's structure and ground state.", "In our tests on oxides, the gap in r²SCAN with a U missed measured ones by 0.5 eV on average, and was about as often too wide as too narrow.", "r²SCAN+U can choose the wrong magnetic order, or give one to a crystal that really has none."], "structure": {"cell": {"a": 9.404, "b": 11.831, "c": 5.713}, "sites": [["La", "4a", 0, 0.1053, 0], ["La", "8b", 0.1937, 0.393, 0.0374], ["Fe", "4a", 0, 0.3083, 0.5729], ["O", "4a", 0, 0.2855, 0.2449], ["O", "4a", 0, 0.455, 0.7058], ["O", "8b", 0.1521, 0.2397, 0.7397], ["O", "8b", 0.1594, 0.0116, 0.2713]], "relaxed_in": "r²SCAN+U (U = 2.5 eV on Fe)", "starting_structure": "a calculated one from the Materials Project"}, "values": {"refractive_index_at_long_wavelengths": 1.99, "electronic_permittivity": 3.98, "refractive_index_at_589_nm": 2.04, "refractive_index_at_589_nm_by_polarisation": {"along a": 2.03, "along b": 2.03, "along c": 2.05}, "birefringence_at_long_wavelengths": 0.025, "birefringence_at_589_nm": 0.029, "abbe_number": 32, "onset_of_direct_absorption_at_1_per_μm_eV": 4.86, "onset_above_band_gap_eV": 0.56, "onset_of_direct_absorption_at_10_per_μm_eV": 5.0, "direct_absorption_at_589_nm_per_μm": 0, "efficiency_of_an_ideal_solar_cell_0.5_μm_thick_by_direct_absorption_percent": 0.0}, "ground_state": {"method": "r²SCAN+U", "program": "dft", "energy_above_hull_meV_per_atom": 10, "magnetic_order": "ferromagnetic"}, "notes_on_the_results": {"notes": ["Every transition is moved up by 1.06 eV, which makes the least direct gap 4.70 eV, as in HSE06. The band gap in HSE06 is 4.29 eV, and without a phonon or the flip of a spin nothing is absorbed between the two.", "The transition across r²SCAN+U's least direct gap, at Γ, is weak: its Kane energy 2|p|²/m is 0.04 eV, as a mean over polarisations (0.11 along a, 0.00 along b and 0.00 along c). The first transition at that point whose mean Kane energy is 1 eV or more lies 0.84 eV higher.", "The polarisations' onsets lie close together: their spread, from where one reaches 1 per μm to where all do, is 0.03 eV.", "Up to 12 eV, the mean ε₂, smoothed, has peaks of 2.1 at 5.3 eV, 5.1 at 7.4 eV and 5.0 at 10.6 eV."]}, "run_times": {"this_property": ["HSE06 single point with band energies (20 atoms, 16 k-points, bands at 1 k-point, spin-polarised): 3.9 min on 16 vCPUs (Intel Xeon).", "r²SCAN+U single point with independent-particle optics, 2 runs (20 atoms, 128 k-points, spin-polarised): 1.7 min (1 k-point for the optics, 119 empty bands) and 13 min (148 empty bands) on 16 vCPUs.", "Together these used 4.9 vCPU-hours."]}}